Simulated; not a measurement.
{"formula": "LaNi2GeP", "space_group": "P4/nmm", "property": "orbital make-up of the electronic states", "method": {"name": "r²SCAN, with Löwdin's projections of the states", "program": "our DFT code", "known_error": "In our tests on 61 crystals, our DFT code and VASP agreed within 0.05 eV on a centre and 1 point on a share nine times in ten, but another choice of orbitals often changes a share by 10 to 60% of itself, and typically moves a centre by 0.1 eV, or by 0.3 for an early metal's d and 0.7 for a metal's p."}, "notes": ["Our DFT code projects the states on free atoms' orbitals, made orthogonal by Löwdin's method, and our own script averages over energy, so counts and shares are approximate.", "A shell's centre is the mean energy of the middle 80% of its filled states, over all its element's atoms, and its marks are the means around their 10% and 90% points. Its count includes its share of the bonds, so a formally empty shell has one too.", "Energies are from the Fermi level, and states are counted down to −12 eV, or −17 for La 5d, Ge 4s, Ge 4p and P 3p. A shell may have gaps between its marks, so its centre is a mean and needn't be a level. Weight in a distant band can pull a mark far out, and the centre too.", "Densities of states are of both spins, and are converged to about 5%, except beside narrow peaks and in dips. Those at the Fermi level are averaged over about 0.1 eV, so beside a steep edge they take in its tail.", "The rest of the states lies in shells that aren't named, such as most elements' outer s, or in no orbital, as between the atoms. Most metals' empty p shells aren't projected on, so their neighbours' counts and shares take in part of that weight.", "The d shell of La is wide enough to take in part of the neighbours' states, so its weight in the filled states and at the Fermi level can be too high.", "The f shell of La is empty in the free atom, so its count is mixed in from other states, and its weight in the filled states and at the Fermi level depends much on the projection."], "caution": "The crystal's structure or ground state is in some doubt; see the notes after the results.", "values": {"filled_shells": {"La 5d": {"electrons_per_atom": 2.4, "centre_eV": null, "lower_mark_eV": null, "upper_mark_eV": -0.5}, "La 4f": {"electrons_per_atom": 0.2, "centre_eV": -2.03, "lower_mark_eV": -5.6, "upper_mark_eV": -0.3}, "Ni 3d": {"electrons_per_atom": 8.9, "centre_eV": -2.06, "lower_mark_eV": -3.8, "upper_mark_eV": -0.8}, "Ge 4s": {"electrons_per_atom": 1.4, "centre_eV": -8.94, "lower_mark_eV": -11.3, "upper_mark_eV": -3.7}, "Ge 4p": {"electrons_per_atom": 2.9, "centre_eV": -3.64, "lower_mark_eV": null, "upper_mark_eV": -0.8}, "P 3p": {"electrons_per_atom": 3.8, "centre_eV": -4.15, "lower_mark_eV": -5.8, "upper_mark_eV": -1.3}}, "states_at_the_fermi_level_per_eV_per_atom": 0.48, "mean_states_per_eV_per_atom_in_ranges_from_the_fermi_level": {"−1.5 to 0 eV": 0.85, "−0.3 to 0 eV": 0.58, "0 to 0.3 eV": 0.43, "0 to 1.5 eV": 0.31}, "shares_at_the_fermi_level_percent": {"Ni 3d": 46, "La 5d": 17, "P 3p": 14, "Ge 4p": 10, "La 4f": 4, "Ge 4s": 3, "the rest": 6}, "states_at_the_fermi_level_per_eV_per_atom_of_its_element": {"La 5d": 0.4, "La 4f": 0.094, "Ni 3d": 0.55, "Ge 4s": 0.074, "Ge 4p": 0.24, "P 3p": 0.34}}, "structure": {"origin_choice": 2, "cell": {"a": 4.078, "c": 9.637}, "sites": [["La", "2c", 0.25, 0.25, 0.2402], ["Ni", "2a", 0.75, 0.25, 0], ["Ni", "2c", 0.25, 0.25, 0.6351], ["Ge", "2b", 0.75, 0.25, 0.5], ["P", "2c", 0.25, 0.25, 0.8762]], "relaxed_in": "r²SCAN", "starting_structure": "a calculated one from the Open Quantum Materials Database"}, "ground_state": {"method": "r²SCAN", "program": "our DFT code", "energy_above_hull_meV_per_atom": 0, "magnetic_order": "none"}, "notes_on_the_results": {"notes": ["Part of La 5d lies far down, among the s bands, which pull its lower mark down to −9.3 eV, and can pull its centre too, which comes out at −3.14 eV, so neither is given as a value.", "Part of Ge 4p lies far down, among the s bands, which pull its lower mark down to −8.6 eV, so that isn't given as a value.", "Within 1.5 eV of the Fermi level the density of states, per eV and atom and averaged over about 0.1 eV, is highest (1.32) at the lower end of that range. Within 1.5 eV of the Fermi level it is lowest (0.10) at +1.20 eV.", "The remaining notes are on the crystal's structure and ground state.", "Learned potentials relaxed some other structures of this formula and put them higher, and DFT didn't calculate them, so one may still be lower."]}, "run_times": {"this_property": ["Our DFT code, r²SCAN single point with density of states (10 atoms, 324 k-points, 1,792-point k-mesh for the density of states): 17 s on 16 vCPUs (AMD EPYC)."]}}